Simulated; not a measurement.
{"material": "amorphous SiO₂/largely crystalline HfO₂ with an oxide layer of 50% Ca and 50% Ce, at 10.9×10¹⁴ cations/cm²", "family": "thinner and thicker dipole layers between amorphous silica and largely crystalline hafnia", "design": {"dopant": "Ca", "codopant": "Ce", "share": 50, "cations": 12}, "added_cations_1e14_per_cm2": {"Ca": 5.44, "Ce": 5.44}, "method": "Learned potentials made this structure. NEP89 quenched the two films, and PET-MAD relaxed them, and then, with every mass set to 25 u, melted the middle of the stack at 5000 K, held it at 3200 K for 4.5 ps, cooled it to 1400 K in 9 ps and then to 100 K, and relaxed it. r²SCAN at 500 eV (PAW, Γ point, dipole correction) then relaxed it for up to 12 steps, towards 0.12 eV/Å. Atoms tagged 0 stayed where the potentials put them, and those tagged 2 moved as one body. The undoped stacks' and crystalline oxides' values were calculated beforehand in the DFT code, with the same PAW files. A threshold shift is the vacuum step of a blank, which is the same stack with a layer of HfO₂, less this stack's. The blank's layer has as many cations as this one. What HSE06 adds to the blank is taken from a blank with eight. No cell was tested for whether bonds still join the silica to the hafnia.", "check_against_measurements": "At this dose the method failed its check. With La, Al and Y, mean shifts from the blank were 0.37 V off, where predicting no shift gives 0.29, though the three came out in the measured order. From the stack with no layer, which wasn't the check's zero, they were 0.20 V off. The measured values were interpolated or scaled from other doses, and the other elements and quantities are unchecked at this one. No measured shift was compared for Ca. No measured shift was compared for Ce.", "limits": "There is no silicon channel, gate metal or fixed charge, and the layer was put at the interface by hand. The potentials have no explicit long-range electrostatics. PET-MAD's energies favour large dipoles more than r²SCAN's do, so it probably exaggerates differences between layers. The slab's free faces can set its gap. The melt's height is fixed by an assumed volume for each oxide, which the added thickness mostly repeats.", "note": "This is one small glass. Its step scatters from glass to glass by 0.6 to 1.2 V, depending on the layer, so only the mean of many is a prediction. A state's shares are as the DFT code divides it among the atoms, and another division would give other shares.", "zero_of_the_shifts": "The blank only adds HfO₂ to HfO₂, which should shift nothing, yet its vacuum step lies 0.41 ± 0.05 V from that of the stack with no layer, for an unknown cause. So the zero of these shifts is unsure by about that much, and those from the blank were mostly more negative than the measured ones.", "threshold_shift_of_all_cells_V": {"mean": -0.842, "standard_error": 0.06, "cells": 122, "mean_from_the_stack_with_no_layer": -0.416}, "r2SCAN": {"vacuum_step_hafnia_less_silica_eV": -1.131, "slab_gap_eV": 1.609, "highest_filled_state_shares": {"O": 0.93, "Si": 0.05, "Hf": 0.0, "Ce": 0.0, "Ca": 0.01}, "lowest_empty_state_shares": {"O": 0.04, "Si": 0.0, "Hf": 0.0, "Ce": 0.96, "Ca": 0.0}, "threshold_shift_V": -0.709, "largest_force_left_eV_per_angstrom": 0.117, "dopants": {"Ca": {"effective_coordination_number": 4.97, "oxygen_bond_angstrom": 2.342, "share_of_its_oxygens_on_Si": 0.33, "share_of_its_oxygens_on_Hf": 0.59}, "Ce": {"effective_coordination_number": 4.49, "oxygen_bond_angstrom": 2.194, "share_of_its_oxygens_on_Si": 0.24, "share_of_its_oxygens_on_Hf": 0.68}}, "Si_O_Si_bridges": 42, "oxygens_on_one_Si": 12, "O_O_bonds": 0}, "structure_from_the_learned_potentials": {"cell_angstrom": [10.5, 10.5, 30.0], "elements": "O O O O O Si Si O O O O O O O Si O O Si O O O Si Si Si Si O O Si O O O Si O Si O O O O O O O Si O O O Si O Si O O Si Si O O Si O Si O O Si Si O O O Si O Si O O Si O Si O O O O Hf Hf O Hf Hf O O O O O O O O Hf O O Hf Hf O Hf O Hf Hf O O O Hf O Hf Hf O Hf O Hf O O O O Hf O Hf Hf O Hf O Hf O Hf O O O O O O O O O O O O O O O Hf Hf Hf O O Ce O O Ce O Ca Ca O O Ca O O O O O Ce Ca Ce O O O Ca Ca O Ce O O O Ce O", "tags": "000100001100000111100001011101001111100100100110101111101101001110011110211212212211111222212122211111211222112122121222111211122212112221212112111111111111111111111111111111", "positions_angstrom": [[8.595, 2.858, 5.09], [7.49, 2.323, 7.4], [4.572, 2.184, 7.684], [4.082, 4.102, 12.27], [8.938, 7.068, 8.341], [7.246, 3.088, 5.991], [4.482, 1.883, 6.095], [7.182, 4.684, 6.274], [2.582, 1.847, 12.178], [3.202, 0.706, 9.458], [0.291, 10.341, 7.754], [3.583, 8.041, 5.638], [9.866, 8.601, 6.048], [5.073, 6.066, 6.202], [10.054, 2.414, 5.692], [10.01, 4.814, 11.335], [3.444, 5.046, 9.844], [4.653, 1.423, 9.202], [4.684, 2.495, 10.404], [5.875, 2.416, 5.411], [7.478, 7.368, 6.24], [3.532, 6.531, 6.242], [8.811, 2.454, 8.322], [4.178, 8.309, 11.784], [6.568, 6.095, 6.777], [8.607, 3.701, 9.341], [2.935, 2.045, 20.73], [4.064, 2.509, 11.925], [2.935, 6.519, 7.763], [3.322, 8.855, 13.038], [10.207, 0.818, 5.354], [3.209, 9.513, 6.226], [1.948, 5.555, 11.912], [0.32, 8.97, 11.133], [0.297, 9.959, 12.397], [6.275, 0.856, 18.429], [9.148, 1.189, 9.281], [2.65, 5.409, 5.428], [6.499, 6.269, 8.398], [9.407, 2.351, 16.33], [4.184, 0.282, 5.85], [2.167, 3.931, 5.969], [1.013, 5.873, 9.428], [8.343, 9.506, 7.867], [10.048, 2.59, 7.302], [7.591, 6.997, 9.35], [4.987, 1.705, 12.953], [9.527, 10.202, 8.764], [7.865, 5.981, 10.576], [0.786, 3.398, 5.266], [3.494, 5.351, 11.45], [3.932, 8.953, 18.41], [9.644, 9.293, 10.065], [1.529, 9.504, 10.169], [0.66, 5.903, 11.013], [2.064, 4.099, 7.604], [2.93, 9.618, 9.38], [4.341, 6.678, 11.856], [1.741, 9.798, 5.63], [8.521, 4.513, 10.741], [8.673, 8.107, 7.072], [3.147, 9.31, 7.828], [0.211, 7.4, 11.455], [3.814, 8.582, 10.222], [6.545, 9.749, 10.707], [3.262, 2.797, 5.565], [2.335, 5.307, 8.674], [5.614, 9.066, 11.926], [9.696, 2.045, 12.789], [8.45, 3.0, 13.214], [10.201, 7.366, 18.166], [0.245, 10.005, 6.164], [4.063, 2.77, 24.843], [1.683, 4.407, 19.792], [0.426, 9.986, 18.821], [1.621, 2.769, 24.904], [8.896, 1.009, 20.778], [2.77, 4.519, 24.478], [9.271, 8.018, 22.889], [10.389, 0.836, 17.238], [0.182, 6.268, 23.379], [9.311, 9.774, 24.84], [3.548, 6.082, 20.709], [4.217, 3.316, 18.84], [3.514, 0.012, 18.782], [3.474, 5.245, 17.041], [2.716, 9.729, 21.129], [9.311, 2.773, 24.842], [6.869, 2.771, 24.897], [2.769, 1.019, 24.477], [6.55, 1.021, 23.079], [6.194, 6.259, 21.328], [8.016, 4.52, 24.471], [8.648, 5.954, 18.201], [1.621, 9.767, 24.902], [0.184, 2.77, 23.374], [9.273, 1.027, 22.886], [1.629, 0.574, 20.213], [3.503, 4.082, 20.598], [5.477, 3.188, 16.201], [6.196, 10.334, 15.327], [2.776, 7.996, 19.004], [2.77, 8.018, 24.48], [9.006, 4.266, 14.066], [0.039, 3.418, 19.411], [5.432, 6.271, 23.369], [6.546, 4.521, 23.08], [8.017, 8.02, 24.472], [1.098, 2.973, 9.88], [5.554, 1.659, 14.825], [4.023, 1.021, 22.892], [9.031, 4.679, 19.977], [6.87, 6.271, 24.895], [4.063, 9.773, 24.849], [9.924, 8.469, 19.872], [4.021, 8.025, 22.892], [2.585, 7.758, 21.093], [8.02, 1.021, 24.469], [1.298, 1.02, 23.088], [0.185, 9.768, 23.373], [8.22, 7.235, 19.816], [7.175, 4.44, 20.823], [5.343, 3.209, 21.213], [5.432, 2.77, 23.37], [0.178, 2.204, 21.069], [7.747, 3.665, 11.876], [0.701, 7.167, 20.782], [1.296, 4.521, 23.092], [1.623, 6.268, 24.91], [4.066, 6.271, 24.846], [0.054, 10.003, 21.263], [6.871, 9.772, 24.897], [5.629, 9.812, 21.331], [8.139, 9.662, 20.278], [9.268, 4.527, 22.887], [4.019, 4.525, 22.89], [9.311, 6.27, 24.851], [10.326, 4.69, 17.769], [1.298, 8.015, 23.091], [6.647, 8.154, 20.715], [5.432, 9.772, 23.374], [10.149, 4.137, 15.795], [7.646, 2.48, 20.997], [6.548, 8.022, 23.08], [8.005, 6.393, 14.721], [7.476, 7.327, 17.108], [7.667, 0.021, 11.48], [0.648, 1.717, 11.103], [6.733, 4.808, 18.887], [10.137, 8.422, 16.101], [1.693, 6.127, 18.3], [1.3, 1.97, 18.35], [7.917, 4.831, 16.555], [2.151, 0.233, 13.966], [7.452, 2.089, 14.088], [0.729, 10.389, 15.723], [8.79, 10.041, 17.086], [10.008, 6.222, 15.543], [3.624, 1.34, 15.451], [4.961, 1.146, 20.19], [8.593, 10.467, 13.429], [5.497, 5.436, 16.967], [8.448, 8.334, 14.462], [5.403, 8.471, 19.142], [4.384, 8.712, 16.88], [7.459, 2.713, 17.587], [4.89, 8.5, 14.706], [5.821, 6.411, 15.048], [3.12, 2.845, 16.95], [1.514, 3.51, 15.73], [7.002, 8.383, 9.888], [9.209, 1.801, 18.925], [6.821, 9.51, 17.338], [5.746, 0.233, 9.568]]}, "structure_after_r2SCAN": {"cell_angstrom": [10.5, 10.5, 30.0], "elements": "O O O O O Si Si O O O O O O O Si O O Si O O O Si Si Si Si O O Si O O O Si O Si O O O O O O O Si O O O Si O Si O O Si Si O O Si O Si O O Si Si O O O Si O Si O O Si O Si O O O O Hf Hf O Hf Hf O O O O O O O O Hf O O Hf Hf O Hf O Hf Hf O O O Hf O Hf Hf O Hf O Hf O O O O Hf O Hf Hf O Hf O Hf O Hf O O O O O O O O O O O O O O O Hf Hf Hf O O Ce O O Ce O Ca Ca O O Ca O O O O O Ce Ca Ce O O O Ca Ca O Ce O O O Ce O", "tags": "000100001100000111100001011101001111100100100110101111101101001110011110211212212211111222212122211111211222112122121222111211122212112221212112111111111111111111111111111111", "positions_angstrom": [[8.595, 2.858, 5.09], [7.49, 2.323, 7.4], [4.572, 2.184, 7.684], [4.238, 4.14, 12.218], [8.938, 7.068, 8.341], [7.246, 3.088, 5.991], [4.482, 1.883, 6.095], [7.182, 4.684, 6.274], [2.897, 1.826, 12.096], [3.3, 0.722, 9.478], [0.291, 10.341, 7.754], [3.583, 8.041, 5.638], [9.866, 8.601, 6.048], [5.073, 6.066, 6.202], [10.054, 2.414, 5.692], [10.052, 4.965, 11.291], [3.491, 5.056, 9.805], [4.754, 1.433, 9.173], [4.871, 2.554, 10.31], [5.875, 2.416, 5.411], [7.478, 7.368, 6.24], [3.532, 6.531, 6.242], [8.811, 2.454, 8.322], [4.269, 8.288, 11.745], [6.568, 6.095, 6.777], [8.664, 3.725, 9.319], [3.776, 2.055, 20.338], [4.331, 2.562, 11.855], [2.935, 6.519, 7.763], [3.488, 8.799, 13.049], [10.207, 0.818, 5.354], [3.209, 9.513, 6.226], [2.051, 5.572, 11.895], [0.422, 9.02, 11.106], [0.502, 10.014, 12.346], [6.981, 0.816, 18.125], [9.147, 1.188, 9.269], [2.65, 5.409, 5.428], [6.499, 6.269, 8.398], [10.115, 2.34, 16.057], [4.184, 0.282, 5.85], [2.167, 3.931, 5.969], [1.064, 5.968, 9.42], [8.343, 9.506, 7.867], [10.048, 2.59, 7.302], [7.597, 6.984, 9.343], [5.376, 1.817, 12.807], [9.527, 10.202, 8.764], [7.849, 5.968, 10.566], [0.786, 3.398, 5.266], [3.59, 5.358, 11.4], [4.659, 8.983, 18.139], [9.709, 9.296, 10.064], [1.581, 9.55, 10.087], [0.764, 5.967, 11.008], [2.064, 4.099, 7.604], [3.005, 9.632, 9.368], [4.465, 6.671, 11.789], [1.741, 9.798, 5.63], [8.604, 4.547, 10.712], [8.673, 8.107, 7.072], [3.147, 9.31, 7.828], [0.363, 7.465, 11.488], [3.856, 8.582, 10.21], [6.63, 9.758, 10.678], [3.262, 2.797, 5.565], [2.335, 5.307, 8.674], [5.691, 9.076, 11.886], [9.988, 2.034, 12.468], [8.861, 3.007, 13.083], [10.924, 7.377, 17.899], [0.245, 10.005, 6.164], [4.911, 2.775, 24.559], [2.488, 4.353, 19.471], [1.129, 10.01, 18.587], [2.469, 2.774, 24.619], [9.701, 1.002, 20.528], [3.618, 4.524, 24.194], [10.119, 8.023, 22.605], [11.043, 0.815, 17.019], [1.03, 6.273, 23.095], [10.159, 9.778, 24.555], [4.302, 6.115, 20.392], [5.054, 3.568, 18.519], [4.241, 0.046, 18.472], [4.077, 5.275, 16.754], [3.561, 9.769, 20.825], [10.159, 2.778, 24.557], [7.717, 2.776, 24.612], [3.617, 1.023, 24.192], [7.398, 1.026, 22.794], [6.956, 6.259, 21.046], [8.864, 4.525, 24.186], [9.377, 5.931, 17.948], [2.469, 9.772, 24.618], [1.032, 2.775, 23.089], [10.121, 1.032, 22.601], [2.409, 0.574, 19.911], [4.324, 4.115, 20.305], [6.027, 3.186, 15.978], [6.734, 10.296, 14.978], [3.51, 8.034, 18.742], [3.618, 8.022, 24.195], [9.569, 4.229, 13.871], [0.788, 3.426, 19.152], [6.28, 6.276, 23.085], [7.394, 4.526, 22.795], [8.865, 8.024, 24.187], [1.266, 3.191, 9.96], [6.022, 1.642, 14.632], [4.871, 1.026, 22.607], [9.85, 4.727, 19.744], [7.718, 6.276, 24.61], [4.911, 9.778, 24.564], [10.679, 8.454, 19.629], [4.869, 8.03, 22.608], [3.384, 7.8, 20.839], [8.868, 1.026, 24.184], [2.146, 1.024, 22.803], [1.033, 9.773, 23.088], [8.986, 7.231, 19.567], [8.001, 4.436, 20.588], [6.154, 3.185, 20.907], [6.28, 2.775, 23.086], [1.01, 2.173, 20.769], [7.937, 3.684, 11.898], [1.51, 7.171, 20.498], [2.144, 4.526, 22.808], [2.471, 6.273, 24.625], [4.914, 6.276, 24.561], [0.88, 9.986, 21.001], [7.719, 9.776, 24.613], [6.43, 9.816, 21.056], [8.923, 9.654, 20.088], [10.116, 4.531, 22.602], [4.867, 4.529, 22.605], [10.159, 6.275, 24.566], [11.054, 4.661, 17.484], [2.146, 8.02, 22.806], [7.415, 8.149, 20.424], [6.28, 9.776, 23.089], [10.837, 4.124, 15.51], [8.509, 2.503, 20.828], [7.396, 8.026, 22.796], [8.573, 6.358, 14.526], [8.149, 7.295, 16.929], [7.756, 0.003, 11.462], [1.012, 1.656, 10.9], [7.543, 4.807, 18.674], [10.796, 8.394, 15.8], [2.402, 6.17, 18.124], [2.006, 1.961, 18.066], [8.546, 4.803, 16.334], [2.63, 0.298, 13.848], [7.95, 2.115, 14.066], [1.375, 10.336, 15.561], [9.443, 10.035, 16.842], [10.594, 6.203, 15.296], [4.156, 1.322, 15.341], [5.728, 1.095, 19.919], [8.857, 10.479, 13.342], [6.129, 5.351, 16.851], [8.918, 8.367, 14.368], [6.136, 8.518, 18.854], [5.066, 8.713, 16.606], [8.157, 2.652, 17.254], [5.396, 8.418, 14.429], [6.422, 6.408, 14.939], [3.71, 2.914, 16.75], [2.184, 3.51, 15.359], [7.039, 8.382, 9.867], [9.915, 1.843, 18.672], [7.481, 9.423, 16.937], [5.821, 0.222, 9.532]]}, "run_times": ["melt and quench of 2 cells with the learned potential PET-MAD, 64 runs (174 atoms): 2,897 to 6,172 s each on 4 vCPUs (AMD EPYC, Intel Xeon).", "r²SCAN relaxation, 128 runs (174 atoms): 492 to 6,508 s each on 16 vCPUs (AMD EPYC, Intel Xeon).", "HSE06 single point, 3 runs (174 atoms): 1,021 to 1,399 s each on 16 vCPUs (Intel Xeon)."]}